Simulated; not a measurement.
{"formula": "Ta4AuC3", "space_group": "P6_3/mmc", "property": "electric field gradients and quadrupole couplings", "method": {"name": "r²SCAN", "program": "dft", "known_error": "These runs use's own PAW data, which differ from the ground state's."}, "notes": ["The gradients are for atoms at rest. Vzz is the tensor's principal value of largest size. A coupling is the size of eQVzz/h, for the isotope's tabulated quadrupole moment Q (Stone, IAEA, INDC(NDS)-0833, 2021). A site's number counts its element's sites in the structure's order.", "Spin–orbit coupling is left out, which can move the gradients at and beside Ta and Au. In our tests it moved some heavy elements' by next to nothing, and Bi's in Bi₂Se₃ by over half."], "structure": {"cell": {"a": 3.135, "c": 24.3}, "sites": [["Ta", "4e", 0, 0, 0.1562], ["Ta", "4f", "1/3", "2/3", 0.0548], ["Au", "2c", "1/3", "2/3", 0.25], ["C", "2a", 0, 0, 0], ["C", "4f", "1/3", "2/3", 0.6077]], "relaxed_in": "r²SCAN", "starting_structure": "a calculated one from the Open Quantum Materials Database"}, "values": {"sites": {"Ta1": {"Vzz_1e21_V_per_m2": 8.49, "asymmetry": 0.0, "isotope": "181Ta", "quadrupole_coupling_size_MHz": 651, "highest_NQR_line_MHz": 139}, "Ta2": {"Vzz_1e21_V_per_m2": -2.22, "asymmetry": 0.0, "isotope": "181Ta", "quadrupole_coupling_size_MHz": 170, "highest_NQR_line_MHz": 36.5}, "Au": {"Vzz_1e21_V_per_m2": -38.5, "asymmetry": 0.0, "Vzz_axis": "along c", "isotope": "197Au", "quadrupole_coupling_size_MHz": 509, "highest_NQR_line_MHz": 255}, "C1": {"Vzz_1e21_V_per_m2": -0.27, "asymmetry": 0.0}, "C2": {"Vzz_1e21_V_per_m2": 0.19, "asymmetry": 0.0}}}, "ground_state": {"method": "r²SCAN", "program": "dft", "energy_above_hull_meV_per_atom": 27, "magnetic_order": "none"}, "notes_on_the_results": {"notes": ["By Löwdin's projections in the DFT code, Au's d orbitals hold 9.55 electrons, and dxy + dx²−y² − (dxz + dyz)/2 − dz² is +0.08, with z along the axis of Vzz. These counts move charge from anions to cations, so they compare only between sites with like neighbours, and to about 0.03 electron. A positive imbalance makes Vzz more positive, but uneven p orbitals, which aren't counted, often outweigh it.", "The gradient at Au is less sure than the known error says. Those of linear gold(I) were 11 to 38% too small, and those of square-planar gold(III) up to 1.9 mm/s off, most of all where the measured one is near zero.", "At Ta1, Ta2, C1 and C2, a coarser mesh of k-points may change the gradient by up to a quarter, or by 0.04 × 10²¹ V/m² where it is small."]}, "run_times": {"this_property": ["r²SCAN single point with electric field gradients (16 atoms, 1,200 k-points): 2.1 min on 4 vCPUs (Intel Xeon).", "r²SCAN single point with electric field gradients on a coarser k-mesh as a check (16 atoms, 512 k-points): 71 s on 4 vCPUs (Intel Xeon).", "r²SCAN single point (16 atoms, 512 k-points): 22 s on 4 vCPUs (AMD EPYC).", "Together these used 15 vCPU-minutes."]}}